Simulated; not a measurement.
{"formula": "RbY3F10", "space_group": "Fm-3m", "property": "phonon spectrum", "method": {"name": "harmonic phonons by finite displacements in r²SCAN", "program": "The DFT code for the forces and phonopy 4.13 for the interpolation, with our own scripts for the force constants and sums", "known_error": "In our tests of r²SCAN on insulators without moments, the highest optical frequency at Γ, without any longitudinal shift, was typically 1.3% from the measured one (91 crystals) and the entropy at 298 K 1.2% (62), with nine in ten within about 6 and 4%, but one soft polar mode was 30% too low."}, "notes": ["The force constants are from frozen waves at 3 distinct wavevectors, on a superlattice that is at least 16 Å across.", "The LO–TO splitting is from Born charges and ε∞ found by perturbation theory with r²SCAN.", "The optical frequencies at Γ are without the shift of the longitudinal modes.", "The sums over the modes are given whether or not the crystal survives to each temperature, and leave out anharmonicity and thermal expansion.", "An instability between the calculated wavevectors could be missed, as could a weak one to a uniform strain.", "The Debye temperature is that of a Debye spectrum with the same mean frequency, and can lie far from the usual one, which rests on the sound waves.", "The dispersion's lines are in the reciprocal axes of the conventional cell, and run from Γ up to the wave that doubles the primitive cell. A point with * is interpolated, which is least sure for the lowest branches, and can make a real mode imaginary. At ζ = 0 the longitudinal modes have their shift for that direction.", "The remaining notes are on the crystal's structure and ground state.", "The gap of a halide in r²SCAN is typically 25 to 35% too narrow, by our tests."], "structure": {"cell": {"a": 11.589}, "sites": [["Rb", "8c", 0.25, 0.25, 0.25], ["Y", "24e", 0.2599, 0, 0], ["F", "32f", 0.3893, 0.3893, 0.3893], ["F", "48h", 0, 0.1655, 0.1655]], "relaxed_in": "r²SCAN", "starting_structure": "a calculated one from the Materials Cloud three-dimensional crystals database, as copied in the data set Massive Atomic Diversity"}, "values": {"has_imaginary_modes": false, "highest_frequency_cm-1": 543, "optical_frequencies_at_gamma_cm-1": [75, 75, 75, 77, 77, 77, 90, 90, 90, 115, 115, 115, 140, 140, 148, 148, 158, 158, 158, 167, 167, 167, 174, 174, 174, 181, 193, 193, 193, 202, 202, 202, 225, 225, 242, 242, 242, 243, 243, 249, 249, 249, 254, 254, 254, 272, 276, 276, 276, 291, 291, 291, 309, 316, 322, 322, 322, 346, 346, 346, 346, 346, 346, 352, 355, 355, 355, 355, 371, 371, 391, 391, 391, 395, 395, 395, 484, 484, 484, 491, 491], "highest_longitudinal_frequency_at_gamma_cm-1": 543, "frequencies_at_zone_boundary_cm-1": {"L": [61, 61, 68, 68, 81, 81, 85, 87, 96, 96, 99, 99, 128, 128, 133, 136, 147, 147, 151, 151, 154, 154, 165, 170, 170, 179, 181, 181, 184, 190, 191, 191, 200, 200, 210, 223, 223, 229, 229, 242, 242, 242, 252, 255, 255, 256, 264, 264, 275, 277, 281, 281, 287, 293, 293, 297, 300, 300, 328, 334, 334, 338, 342, 342, 347, 349, 355, 360, 360, 365, 365, 370, 375, 386, 386, 398, 398, 401, 425, 487, 487, 503, 503, 542], "X": [68, 71, 71, 74, 74, 80, 89, 89, 89, 107, 107, 118, 118, 133, 136, 143, 143, 145, 149, 149, 150, 160, 160, 168, 168, 168, 169, 184, 188, 191, 192, 208, 208, 214, 214, 225, 235, 235, 236, 240, 242, 242, 249, 250, 254, 254, 263, 263, 264, 264, 274, 274, 276, 281, 293, 298, 298, 303, 335, 338, 339, 339, 341, 341, 342, 345, 351, 356, 356, 362, 363, 370, 379, 387, 387, 395, 399, 399, 430, 494, 494, 497, 519, 536]}, "dispersion_cm-1": {"(ζ, 0, 0)": {"ζ = 0": [0, 0, 0, 75, 75, 75, 77, 77, 77, 90, 90, 94, 115, 115, 115, 140, 140, 148, 148, 158, 158, 158, 167, 167, 167, 174, 174, 181, 193, 193, 193, 195, 202, 202, 202, 225, 225, 242, 242, 243, 243, 249, 249, 249, 253, 254, 254, 261, 272, 276, 276, 276, 291, 291, 309, 316, 322, 322, 322, 325, 346, 346, 346, 346, 346, 352, 355, 355, 355, 355, 371, 371, 391, 391, 391, 395, 395, 395, 414, 484, 484, 491, 491, 543], "ζ = 1/2*": [44, 44, 71, 75, 78, 78, 79, 85, 85, 98, 98, 100, 113, 113, 122, 140, 148, 152, 157, 157, 160, 160, 160, 164, 164, 175, 175, 178, 184, 191, 191, 192, 193, 212, 221, 221, 232, 239, 239, 240, 241, 241, 251, 253, 253, 258, 258, 259, 269, 273, 273, 281, 281, 284, 299, 301, 314, 314, 331, 340, 340, 341, 341, 346, 346, 349, 353, 353, 357, 357, 360, 370, 386, 388, 388, 395, 398, 398, 426, 489, 489, 494, 503, 542], "ζ = 1": [68, 71, 71, 74, 74, 80, 89, 89, 89, 107, 107, 118, 118, 133, 136, 143, 143, 145, 149, 149, 150, 160, 160, 168, 168, 168, 169, 184, 188, 191, 192, 208, 208, 214, 214, 225, 235, 235, 236, 240, 242, 242, 249, 250, 254, 254, 263, 263, 264, 264, 274, 274, 276, 281, 293, 298, 298, 303, 335, 338, 339, 339, 341, 341, 342, 345, 351, 356, 356, 362, 363, 370, 379, 387, 387, 395, 399, 399, 430, 494, 494, 497, 519, 536]}, "(ζ, ζ, 0)": {"ζ = 0": [0, 0, 0, 75, 75, 75, 77, 77, 77, 90, 90, 94, 115, 115, 115, 140, 140, 148, 148, 158, 158, 158, 167, 167, 167, 174, 174, 181, 193, 193, 193, 195, 202, 202, 202, 225, 225, 242, 242, 243, 243, 249, 249, 249, 253, 254, 254, 261, 272, 276, 276, 276, 291, 291, 309, 316, 322, 322, 322, 325, 346, 346, 346, 346, 346, 352, 355, 355, 355, 355, 371, 371, 391, 391, 391, 395, 395, 395, 414, 484, 484, 491, 491, 543], "ζ = 1/2*": [57, 60, 74, 80, 80, 82, 85, 86, 90, 96, 101, 110, 113, 113, 130, 140, 150, 151, 152, 153, 158, 159, 161, 162, 164, 176, 182, 183, 187, 189, 193, 193, 196, 206, 206, 226, 230, 232, 232, 240, 241, 245, 252, 254, 254, 263, 264, 265, 269, 273, 273, 281, 284, 287, 292, 294, 304, 305, 334, 335, 339, 339, 343, 343, 343, 349, 356, 356, 356, 365, 366, 370, 380, 382, 383, 397, 399, 399, 425, 487, 498, 499, 503, 540], "ζ = 1": [68, 71, 71, 74, 74, 80, 89, 89, 89, 107, 107, 118, 118, 133, 136, 143, 143, 145, 149, 149, 150, 160, 160, 168, 168, 168, 169, 184, 188, 191, 192, 208, 208, 214, 214, 225, 235, 235, 236, 240, 242, 242, 249, 250, 254, 254, 263, 263, 264, 264, 274, 274, 276, 281, 293, 298, 298, 303, 335, 338, 339, 339, 341, 341, 342, 345, 351, 356, 356, 362, 363, 370, 379, 387, 387, 395, 399, 399, 430, 494, 494, 497, 519, 536]}, "(ζ, ζ, ζ)": {"ζ = 0": [0, 0, 0, 75, 75, 75, 77, 77, 77, 90, 90, 94, 115, 115, 115, 140, 140, 148, 148, 158, 158, 158, 167, 167, 167, 174, 174, 181, 193, 193, 193, 195, 202, 202, 202, 225, 225, 242, 242, 243, 243, 249, 249, 249, 253, 254, 254, 261, 272, 276, 276, 276, 291, 291, 309, 316, 322, 322, 322, 325, 346, 346, 346, 346, 346, 352, 355, 355, 355, 355, 371, 371, 391, 391, 391, 395, 395, 395, 414, 484, 484, 491, 491, 543], "ζ = 1/4*": [37, 37, 67, 75, 75, 80, 80, 81, 83, 93, 93, 99, 111, 119, 119, 146, 146, 151, 151, 158, 159, 159, 161, 166, 166, 176, 176, 181, 185, 185, 188, 197, 202, 203, 203, 230, 230, 236, 236, 240, 240, 251, 252, 252, 253, 259, 261, 261, 266, 278, 278, 279, 285, 285, 298, 303, 316, 316, 327, 339, 340, 340, 341, 346, 346, 351, 354, 354, 355, 360, 370, 370, 385, 388, 388, 397, 397, 399, 420, 485, 485, 498, 498, 543], "ζ = 1/2": [61, 61, 68, 68, 81, 81, 85, 87, 96, 96, 99, 99, 128, 128, 133, 136, 147, 147, 151, 151, 154, 154, 165, 170, 170, 179, 181, 181, 184, 190, 191, 191, 200, 200, 210, 223, 223, 229, 229, 242, 242, 242, 252, 255, 255, 256, 264, 264, 275, 277, 281, 281, 287, 293, 293, 297, 300, 300, 328, 334, 334, 338, 342, 342, 347, 349, 355, 360, 360, 365, 365, 370, 375, 386, 386, 398, 398, 401, 425, 487, 487, 503, 503, 542]}}, "density_of_states": {"bin_width_cm-1": 40, "percent_of_modes": [0, 6, 10, 10, 12, 10, 14, 7, 13, 10, 1, 0, 5, 1]}, "mean_frequency_cm-1": 251, "mean_frequency_by_element_cm-1": {"Rb": 88, "Y": 205, "F": 281}, "debye_temperature_of_the_mean_frequency_K": 481, "widest_gap_cm-1": 54, "branch_groups": [{"branches": 78, "range_cm-1": [0, 401], "kinetic_energy_percent": {"F": 70, "Y": 22}}, {"branches": 1, "range_cm-1": [414, 430], "kinetic_energy_percent": {"F": 83, "Y": 17}}, {"branches": 4, "range_cm-1": [484, 519], "kinetic_energy_percent": {"F": 94}}, {"branches": 1, "range_cm-1": [536, 543], "kinetic_energy_percent": {"F": 86, "Y": 14}}], "zero_point_energy_meV_per_atom": 46.6, "vibrational_free_energy_meV_per_atom": {"50 K": 46, "100 K": 44, "200 K": 32, "298 K": 10, "600 K": -96, "1000 K": -296}, "vibrational_entropy_J_per_K_mol_atoms": {"50 K": 1.8, "100 K": 6.6, "200 K": 17.0, "298 K": 25.2, "600 K": 41.3, "1000 K": 53.8}, "isochoric_heat_capacity_J_per_K_mol_atoms": {"50 K": 3.9, "100 K": 10.8, "200 K": 18.8, "298 K": 21.7, "600 K": 24.1, "1000 K": 24.6}, "isochoric_specific_heat_at_298_K_J_per_g_K": 0.561, "mean_on_site_force_constant_N_per_m": {"Rb": 44, "Y": 270, "F": 102}, "rms_displacement_along_one_axis_at_298_K_Å": {"Rb": 0.117, "Y": 0.069, "F": 0.103}, "rms_displacement_along_one_axis_at_0_K_Å": {"Rb": 0.049, "Y": 0.035, "F": 0.062}}, "ground_state": {"method": "r²SCAN", "program": "dft", "energy_above_hull_meV_per_atom": 0, "magnetic_order": "none"}, "notes_on_the_results": {"notes": ["The zone's boundary is listed only where a wave doubles the cell. The softest mode there has 44% of its kinetic energy on Rb, 33% on Y and 23% on F, and moves the atoms mostly across the wavevector. Rb moves furthest."]}, "run_times": {"this_property": ["r²SCAN single point (28 atoms, 32 k-points): 16 s on 4 vCPUs (AMD EPYC).", "r²SCAN single point, 26 runs: from 9 s (28 atoms, 32 k-points) to 22 s (56 atoms, 16 k-points) on 16 vCPUs (AMD EPYC), summing to 6.7 min.", "r²SCAN DFPT permittivity and Born charges with their ground state (28 atoms, 3×3×3 k-mesh, further k-points of its own for the field's response): 11 s on 16 vCPUs (AMD EPYC).", "phonopy, phonon spectrum and thermal properties from given force constants (28 atoms): 4 s on 4 vCPUs (AMD EPYC).", "phonopy, phonon density of states from given force constants (28 atoms): 2 s on 4 vCPUs (AMD EPYC).", "phonopy, phonon dispersion from given force constants (28 atoms): 1 s on 4 vCPUs (AMD EPYC).", "Together these used 1.9 vCPU-hours."]}}